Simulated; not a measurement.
{"formula": "GeO2", "space_group": "P4_2/mnm", "property": "a dopant's or impurity's charge states, levels and formation energy", "of": {"defect": "As on O's site"}, "series": ["Guests on O's site in GeO2 (P4_2/mnm)", "As on O's site in different crystals"], "results": {"r²SCAN": {"method": {"name": "r²SCAN supercell at one k-point, searched from several starting structures in PBEsol, corrected for its size, and set against HSE06's band edges, with the energies of the states that are stable or nearly so from a larger supercell of 234 atoms", "program": "VASP 6.6.1 for the supercells and the alignment of the band edges, and our DFT code for the host's permittivities, gap in HSE06 and competing phases, with our own scripts for the search, the relaxations and the size correction", "known_error": "As it's run here, 23 levels of single acceptors were 0.20 eV from measured ones on average, or 48% of their mean depth, and mostly too deep. It gave no value for 1 more, which may be the harder ones. The tests of the method as it's run here weren't blind: the calculation, and our rules for which values count, were refined after results on those cases had been seen, though nothing was fitted to them. With earlier builds and no larger supercell, a blind test missed our pass mark on 15 acceptors, whose depths were 0.20 eV from measured ones on average (75% of the mean depth), and mostly too large. Formation energies were checked only for 8 interstitial 3d metals in Si, and were 0.43 eV (16%) from measured ones on average, and mostly too low.", "formation_energies": "They are VASP's, all lowered by 0.48 eV, which is our DFT code's difference from it on single points at a charge of +3, each with its own elements. That is because VASP's PAW files here are lighter. At a charge of +5 the shifted energy still lies about 0.13 eV above our DFT code's. The codes' difference can change with the guest's valence and bonds, so at another charge most of that shift may not apply."}, "values": {"host_band_gap_in_HSE06_eV": 3.76, "stable_charges": [5, 3, 1, 0, -1], "further_charges_may_be_stable": true, "transition_levels": [{"charges": "+5/+3", "above_valence_band_eV": 1.83, "below_conduction_band_eV": 1.92}, {"charges": "+3/+1", "above_valence_band_eV": 2.52, "below_conduction_band_eV": 1.23}, {"charges": "+1/0", "above_valence_band_eV": 2.6, "below_conduction_band_eV": 1.15}, {"charges": "0/-1", "above_valence_band_eV": 3.58, "below_conduction_band_eV": 0.18}], "formation_energy_with_fermi_level_at_valence_band_top_eV": {"+5": -4.91, "+4": -2.59, "+3": -1.24, "+2": 1.43, "+1": 3.8, "0": 6.4, "-1": 9.98}, "formation_energy_with_fermi_level_in_mid_gap_eV": 4.39, "growth_for_these_energies": {"favours_the_defect": "most", "chemical_potentials_from_elements_at_0_K_eV": {"As": -0.07, "O": -2.7}, "in_equilibrium_with": ["solid GeAs₂ from the Materials Project"]}, "unpaired_electrons": {"+5": 0, "+3": 0, "+1": 0, "0": 1, "-1": 0}, "capture_of_a_carrier": {"charge_before": -1, "captures": "hole", "zero_phonon_line_eV": 3.58, "relaxation_energy_eV": 0.95, "mean_phonon_energy_meV": 61, "huang_rhys_factor": 15.5, "emission_peak_if_radiative_eV": 2.63, "emission_width_at_300_K_eV": 0.62}}, "bader_charges": {"method": "Bader's partition of r²SCAN's density in our DFT code, on VASP's structures and spins, in units of e. They are usually much smaller than formal charges.", "by_the_cell's_charge": {"+5": {"guest": 1.81, "atom_that_it_replaces": -1.3, "nearest_neighbours": [{"element": "O", "count": 3, "mean_charge": -1.23, "in_the_perfect_crystal": -1.3}]}, "+3": {"guest": 1.01, "atom_that_it_replaces": -1.3, "nearest_neighbours": [{"element": "O", "count": 2, "mean_charge": -1.23, "in_the_perfect_crystal": -1.31}]}, "+1": {"guest": 0.25, "atom_that_it_replaces": -1.3, "nearest_neighbours": [{"element": "Ge", "count": 3, "mean_charge": 2.29, "in_the_perfect_crystal": 2.61}, {"element": "O", "count": 1, "mean_charge": -1.21, "in_the_perfect_crystal": -1.31}]}, "0": {"guest": -0.17, "atom_that_it_replaces": -1.3, "nearest_neighbours": [{"element": "Ge", "count": 3, "mean_charge": 2.25, "in_the_perfect_crystal": 2.61}, {"element": "O", "count": 4, "mean_charge": -1.3, "in_the_perfect_crystal": -1.3}]}, "−1": {"guest": -0.24, "atom_that_it_replaces": -1.3, "nearest_neighbours": [{"element": "Ge", "count": 3, "mean_charge": 2.09, "in_the_perfect_crystal": 2.61}, {"element": "O", "count": 4, "mean_charge": -1.3, "in_the_perfect_crystal": -1.3}]}}}, "second_code": {"method": "Our DFT code repeated the stable states in r²SCAN as single points on VASP's structures and spins, with its own PAW files and its own energies of the elements. It then searched each for a lower electronic state, with the spin free and the atoms held. The structures, the band edges, any change in a larger supercell and any hydrogen-like estimate are taken from the first calculation, so those aren't checked.", "levels_above_valence_band": {"(+5/+3)": {"VASP_eV": 1.83, "dft_eV": 1.9, "difference_as_percent_of_the_gap": 1.7}, "(+3/+1)": {"VASP_eV": 2.52, "dft_eV": 2.58, "difference_as_percent_of_the_gap": 1.7}, "(+1/0)": {"VASP_eV": 2.6, "dft_eV": 2.56, "difference_as_percent_of_the_gap": -1.1}, "(0/−1)": {"VASP_eV": 3.58, "dft_eV": 3.57, "difference_as_percent_of_the_gap": -0.2}}, "formation_energy_from_the_elements_in_mid_gap": {"dft_eV": 7.03, "difference_as_percent": -6.5}, "search_by_charge": {"+5": "It found no state more than 0.05 eV lower.", "+3": "It found no state more than 0.05 eV lower.", "+1": "It found no state more than 0.05 eV lower.", "0": "It found no state more than 0.05 eV lower.", "−1": "It found no state more than 0.05 eV lower."}}, "g0w0": {"method": "Our DFT code ran G₀W₀ from r²SCAN, without spin–orbit coupling, on the host's own cell, with a k-mesh of 5×3×3, and on the defect's closed shells, with the supercell's 96 sites and one k-point. A closed shell's quasiparticle gives the level with the atoms held, and our own code corrects that for the cell's size, taking its charge as a point. VASP's energy of the relaxation that follows is added where an electron leaves, and subtracted where one arrives. A level that takes several electrons at once is the mean of its steps. These levels weren't converged in the cell's size or checked against measurements, and a d or f level can depend strongly on the functional from which G₀W₀ starts.", "host's_gap_eV": 4.47, "levels": {"(+5/+3)": {"r²SCAN's_level_as_percent_of_HSE06's_gap": 49, "no_value_in_G₀W₀": "Some of the charge went to a band."}, "(+3/+1)": {"r²SCAN's_level_as_percent_of_HSE06's_gap": 67, "G₀W₀'s_level_above_its_valence_band_eV": 2.76, "as_percent_of_its_gap": 62, "steps": [{"from_charge": 3, "to_charge": 2, "G₀W₀'s_level_with_the_atoms_held_eV": 4.13}, {"from_charge": 1, "to_charge": 2, "G₀W₀'s_level_with_the_atoms_held_eV": 0.69, "change_in_a_larger_supercell_eV": -0.08}]}, "(+1/0)": {"r²SCAN's_level_as_percent_of_HSE06's_gap": 69, "G₀W₀'s_level_above_its_valence_band_eV": 2.97, "as_percent_of_its_gap": 66, "steps": [{"from_charge": 1, "to_charge": 0, "G₀W₀'s_level_with_the_atoms_held_eV": 4.89, "change_in_a_larger_supercell_eV": -0.14}]}, "(0/−1)": {"r²SCAN's_level_as_percent_of_HSE06's_gap": 95, "G₀W₀'s_level_above_its_valence_band_eV": 3.85, "as_percent_of_its_gap": 86, "steps": [{"from_charge": -1, "to_charge": 0, "G₀W₀'s_level_with_the_atoms_held_eV": 3.03, "r²SCAN's_relaxation_energy_eV": 0.95, "change_in_a_larger_supercell_eV": -0.13}]}}}}, "HSE06": {"method": {"name": "HSE06 supercell at one k-point, with the atoms relaxed from where r²SCAN left them after a search in PBEsol, and corrected for its size, with r²SCAN's changes of energy in a larger supercell of 234 atoms", "program": "Our DFT code, after the semilocal runs in VASP 6.6.1, with our own scripts for the search, the relaxations and the size correction", "known_error": "As it's run here, 22 levels of single acceptors were 0.12 eV from measured ones on average, or 29% of their mean depth. It gave no value for 2 more, which may be the harder ones. The tests of the method as it's run here weren't blind: the calculation, and our rules for which values count, were refined after results on those cases had been seen, though nothing was fitted to them."}, "values": {"host_band_gap_eV": 3.78, "stable_charges": [5, 3, 1, 0, -1], "further_charges_may_be_stable": true, "transition_levels": [{"charges": "+5/+3", "above_valence_band_eV": 1.92, "below_conduction_band_eV": 1.85}, {"charges": "+3/+1", "above_valence_band_eV": 2.59, "below_conduction_band_eV": 1.19}, {"charges": "+1/0", "above_valence_band_eV": 2.68, "below_conduction_band_eV": 1.1}, {"charges": "0/-1", "above_valence_band_eV": 3.48, "below_conduction_band_eV": 0.3}], "capture_of_a_carrier": {"charge_before": -1, "captures": "hole", "zero_phonon_line_eV": 3.48, "relaxation_energy_eV": 0.99, "mean_phonon_energy_meV": 62, "huang_rhys_factor": 15.9, "classical_barrier_to_nonradiative_capture_eV": 1.57, "emission_peak_if_radiative_eV": 2.49, "emission_width_at_300_K_eV": 0.64}}}, "DD-RSH-CAM": {"method": {"name": "DD-RSH-CAM supercell at one k-point, with the atoms relaxed from where r²SCAN left them after a search in PBEsol, and corrected for its size, with r²SCAN's changes of energy in a larger supercell of 234 atoms", "program": "Our DFT code, after the semilocal runs in VASP 6.6.1, with our own scripts for the search, the relaxations and the size correction", "known_error": "As it's run here, 20 levels of single acceptors were 0.53 eV from measured ones on average, or 122% of their mean depth, and mostly too deep. We count that as a miss. It gave no value for 4 more, which may be the harder ones. The tests of the method as it's run here weren't blind: the calculation, and our rules for which values count, were refined after results on those cases had been seen, though nothing was fitted to them."}, "values": {"host_band_gap_eV": 5.19, "stable_charges": [7, 5, 3, 0, -1], "further_charges_may_be_stable": true, "transition_levels": [{"charges": "+7/+5", "above_valence_band_eV": 0.64, "below_conduction_band_eV": 4.56}, {"charges": "+5/+3", "above_valence_band_eV": 2.96, "below_conduction_band_eV": 2.24}, {"charges": "+3/0", "above_valence_band_eV": 3.68, "below_conduction_band_eV": 1.52}, {"charges": "0/-1", "above_valence_band_eV": 4.54, "below_conduction_band_eV": 0.65}], "capture_of_a_carrier": {"charge_before": -1, "captures": "hole", "zero_phonon_line_eV": 4.54, "relaxation_energy_eV": 1.04, "mean_phonon_energy_meV": 65, "huang_rhys_factor": 16.1, "classical_barrier_to_nonradiative_capture_eV": 2.94, "emission_peak_if_radiative_eV": 3.5, "emission_width_at_300_K_eV": 0.66}}}}, "formation_energy_from_the_elements_in_mid_gap": {"about": "The guest comes from its element at 0 K, and any atom that it replaces returns to its own, so no compound limits their chemical potentials. The Fermi level is in the middle of HSE06's gap, and each method has its own lowest charge there. The elements have r²SCAN's structures and magnetic orders in each method, but for weak moments and moves worth under 0.05 eV, and any change that r²SCAN found in a larger supercell is added in each. Unless it's noted otherwise, the r²SCAN and rev-vdW-DF2 values are VASP's, shifted by our DFT code's difference from it on single points in r²SCAN. The HSE06 value comes from the same code and supercells as its levels, with no dispersion forces. The rev-vdW-DF2 value comes from single points in VASP on r²SCAN's structures and spins, at each charge within 0.5 eV of the lowest in r²SCAN. HSE06's and rev-vdW-DF2's formation energies haven't been checked against measurements. The charge in mid-gap is +3 in r²SCAN, +5 in HSE06, +5 in rev-vdW-DF2. The shift of VASP's values is 0.48 eV downwards.", "r²SCAN": {"program": "VASP, shifted towards our DFT code", "charge": 3, "energy_eV": 7.03}, "HSE06": {"program": "our DFT code", "charge": 5, "energy_eV": 6.69, "by_charge_with_fermi_level_at_valence_band_top_eV": {"+5": -2.75, "+3": 1.09, "+1": 6.27, "0": 8.94, "−1": 12.42}}, "rev-vdW-DF2": {"program": "VASP, shifted towards our DFT code", "charge": 5, "energy_eV": 6.61}, "agreement": {"on_the_sign": "they agree", "spread_eV": 0.42, "spread_as_percent_of_the_mean_size": 6}}, "explaining_quantities": {"about": "These are for the first supercell, and the charges that came out stable, except those whose energy is only an estimate. Each functional relaxes from the last one's structure, and stops once it's predicted to gain under 8 meV more (16 in r²SCAN, after its first step), so distances may be a few hundredths of an Å off its own minimum, or still the last one's. One k-point can split bonds that should be equal, by as much as 6% for a soft centre in a narrow gap, and so a splitting of that size doesn't show a real distortion. A guest's move off its site may be false too. Orbitals are Kohn–Sham ones at the supercell's one k-point, which misses the band edges, and count from that functional's own valence-band top with no correction for the cell's charge, so they aren't transition levels. The nearest atoms needn't all be bonded.", "host_band_edges_on_r²SCAN's_structure_with_the_mean_potentials_aligned": {"r²SCAN": {"valence_band_top_eV": 0.0, "conduction_band_bottom_eV": 2.48}, "HSE06": {"valence_band_top_eV": -0.94, "conduction_band_bottom_eV": 2.82}}, "host_static_permittivity_in_r²SCAN_principal_values": [10.5, 14.3, 14.3], "r²SCAN": {"moments_and_shares": "within VASP's atomic spheres", "nearest_atoms_of_the_replaced_atom_Å": {"Ge": [1.88, 1.88, 1.9]}, "by_charge": {"+5": {"nearest_atoms_Å": {"O": [1.88]}, "guest_off_its_site_Å": 1.31, "the_cell's_moment_μB": 0, "highest_filled_orbital": {"eV": -0.26, "percent_on_the_guest": 0}, "lowest_empty_orbital": {"eV": 3.2, "percent_on_the_guest": 4}}, "+3": {"nearest_atoms_Å": {"Ge": [2.28]}, "guest_off_its_site_Å": 1.14, "largest_move_of_a_host_atom_Å": 1.16, "the_cell's_moment_μB": 0, "highest_filled_orbital": {"eV": 0.84, "percent_on_the_guest": 25}, "lowest_empty_orbital": {"eV": 3.01, "percent_on_the_guest": 8}}, "+1": {"nearest_atoms_Å": {"O": [1.99], "Ge": [2.18, 2.27, 2.28]}, "guest_off_its_site_Å": 0.7, "largest_move_of_a_host_atom_Å": 0.51, "the_cell's_moment_μB": 0, "highest_filled_orbital": {"eV": 0.67, "percent_on_the_guest": 25}, "lowest_empty_orbital": {"eV": 3.22, "percent_on_the_guest": 36}}, "0": {"nearest_atoms_Å": {"Ge": [2.18, 2.2, 2.2], "O": [2.6, 2.6, 2.62, 2.62, 2.7, 2.71]}, "guest_off_its_site_Å": 0.42, "largest_move_of_a_host_atom_Å": 0.36, "the_cell's_moment_μB": 1, "moment_on_the_guest_μB": 0.43, "highest_filled_orbital": {"eV": 1.6, "percent_on_the_guest": 50}, "lowest_empty_orbital": {"eV": 3.1, "percent_on_the_guest": 48}}, "-1": {"nearest_atoms_Å": {"Ge": [2.18, 2.21, 2.21], "O": [2.56, 2.56, 2.57, 2.57, 2.69]}, "guest_off_its_site_Å": 0.66, "largest_move_of_a_host_atom_Å": 0.33, "the_cell's_moment_μB": 0, "highest_filled_orbital": {"eV": 2.31, "percent_on_the_guest": 44}, "lowest_empty_orbital": {"eV": 3.75, "percent_on_the_guest": 1}}}}, "HSE06": {"moments_and_shares": "Hirshfeld's and Voronoi's, in our DFT code", "nearest_atoms_of_the_replaced_atom_Å": {"Ge": [1.88, 1.88, 1.91]}, "by_charge": {"+5": {"nearest_atoms_Å": {"O": [1.83]}, "guest_off_its_site_Å": 1.36, "largest_move_of_a_host_atom_Å": 1.6, "the_cell's_moment_μB": 0, "highest_filled_orbital": {"eV": -0.27, "percent_on_the_guest": 0}, "lowest_empty_orbital": {"eV": 4.59, "percent_on_the_guest": 4}}, "+3": {"nearest_atoms_Å": {"Ge": [2.27]}, "guest_off_its_site_Å": 1.15, "largest_move_of_a_host_atom_Å": 1.17, "the_cell's_moment_μB": 0, "highest_filled_orbital": {"eV": 1.19, "percent_on_the_guest": 29}, "lowest_empty_orbital": {"eV": 4.34, "percent_on_the_guest": 12}}, "+1": {"nearest_atoms_Å": {"O": [1.92], "Ge": [2.2, 2.29, 2.29]}, "guest_off_its_site_Å": 0.72, "largest_move_of_a_host_atom_Å": 0.55, "the_cell's_moment_μB": 0, "highest_filled_orbital": {"eV": 1.12, "percent_on_the_guest": 29}, "lowest_empty_orbital": {"eV": 4.83, "percent_on_the_guest": 29}}, "0": {"nearest_atoms_Å": {"Ge": [2.18, 2.2, 2.2], "O": [2.61, 2.61, 2.61, 2.61, 2.71]}, "guest_off_its_site_Å": 0.41, "largest_move_of_a_host_atom_Å": 0.36, "the_cell's_moment_μB": 1, "moment_on_the_guest_μB": 0.59, "highest_filled_orbital": {"eV": 2.02, "percent_on_the_guest": 52}, "lowest_empty_orbital": {"eV": 4.29, "percent_on_the_guest": 51}}, "-1": {"nearest_atoms_Å": {"Ge": [2.18, 2.22, 2.22], "O": [2.56, 2.56, 2.56, 2.56, 2.69]}, "guest_off_its_site_Å": 0.65, "largest_move_of_a_host_atom_Å": 0.33, "the_cell's_moment_μB": 0, "highest_filled_orbital": {"eV": 2.76, "percent_on_the_guest": 46}, "lowest_empty_orbital": {"eV": 5.09, "percent_on_the_guest": 2}}}}, "DD-RSH-CAM": {"moments_and_shares": "Hirshfeld's and Voronoi's, in our DFT code", "nearest_atoms_of_the_replaced_atom_Å": {"Ge": [1.87, 1.87, 1.92]}, "by_charge": {"+7": {"nearest_atoms_Å": {"O": [1.76, 2.0, 2.0]}, "guest_off_its_site_Å": 1.52, "largest_move_of_a_host_atom_Å": 2.19, "the_cell's_moment_μB": 0, "highest_filled_orbital": {"eV": -0.32, "percent_on_the_guest": 0}, "lowest_empty_orbital": {"eV": 5.49, "percent_on_the_guest": 2}}, "+5": {"guest_off_its_site_Å": 1.39, "largest_move_of_a_host_atom_Å": 1.55, "the_cell's_moment_μB": 0, "highest_filled_orbital": {"eV": -0.27, "percent_on_the_guest": 1}, "lowest_empty_orbital": {"eV": 6.14, "percent_on_the_guest": 3}}, "+3": {"nearest_atoms_Å": {"Ge": [2.27]}, "guest_off_its_site_Å": 1.19, "largest_move_of_a_host_atom_Å": 1.2, "the_cell's_moment_μB": 0, "highest_filled_orbital": {"eV": 1.74, "percent_on_the_guest": 32}, "lowest_empty_orbital": {"eV": 5.97, "percent_on_the_guest": 10}}, "0": {"nearest_atoms_Å": {"Ge": [2.18, 2.2, 2.2], "O": [2.62, 2.62, 2.63, 2.63, 2.69]}, "guest_off_its_site_Å": 0.37, "largest_move_of_a_host_atom_Å": 0.36, "the_cell's_moment_μB": 1, "moment_on_the_guest_μB": 0.62, "highest_filled_orbital": {"eV": 2.45, "percent_on_the_guest": 55}, "lowest_empty_orbital": {"eV": 5.84, "percent_on_the_guest": 53}}, "-1": {"nearest_atoms_Å": {"Ge": [2.19, 2.22, 2.22], "O": [2.56, 2.56, 2.56, 2.57, 2.7]}, "guest_off_its_site_Å": 0.63, "largest_move_of_a_host_atom_Å": 0.33, "the_cell's_moment_μB": 0, "highest_filled_orbital": {"eV": 3.32, "percent_on_the_guest": 49}, "lowest_empty_orbital": {"eV": 6.62, "percent_on_the_guest": 1}}}}}, "structure": {"host": {"relaxed_in": "r²SCAN", "relaxed_by": "our DFT code", "cell": {"a": 4.412, "c": 2.87}, "sites": [["Ge", "2a", 0, 0, 0], ["O", "4f", 0.3061, 0.3061, 0]], "starting_structure": "a measured one from the Crystallography Open Database"}, "defect_in_r²SCAN": {"supercell_vectors_Å": [[0.0, 8.823, -5.74], [8.823, 0.0, -5.74], [-8.823, 0.0, -5.74]], "the_16_nearest_atoms_from_the_guest_by_charge_Å": {"+5": [["O", -0.55, -0.93, 1.42], ["O", -0.55, -0.93, -1.42], ["O", 1.43, -1.22, 0.0], ["O", 2.03, 0.82, 1.42], ["O", 2.03, 0.82, -1.42], ["Ge", 0.83, 2.3, -1.56], ["O", -2.4, 0.85, -1.41], ["Ge", 0.83, 2.31, 1.56], ["O", -2.4, 0.84, 1.4], ["Ge", 0.76, -2.38, -1.5], ["Ge", 0.76, -2.38, 1.5], ["Ge", 3.06, 0.03, 0.0], ["O", -0.13, 1.31, -2.83], ["O", -0.13, 1.32, 2.83], ["O", -0.08, -3.13, 0.0], ["O", -2.73, -1.59, 0.0]], "+3": [["O", -0.21, -1.06, -1.47], ["O", -0.2, -1.06, 1.47], ["Ge", -2.28, 0.09, 0.0], ["O", 1.83, -1.49, 0.0], ["Ge", 1.15, 2.07, -1.54], ["Ge", 1.16, 2.07, 1.54], ["O", -2.17, 0.72, -1.68], ["O", -2.17, 0.72, 1.69], ["O", 2.37, 0.64, 1.44], ["O", 2.38, 0.64, -1.43], ["O", -2.58, -1.65, 0.0], ["Ge", 1.08, -2.48, -1.46], ["Ge", 1.08, -2.48, 1.47], ["O", 0.21, 1.12, -2.87], ["O", 0.21, 1.13, 2.87], ["Ge", -1.17, -0.22, -2.92]], "+1": [["O", -1.65, 1.11, 0.0], ["Ge", -0.87, -2.0, 0.0], ["Ge", 1.57, 0.62, 1.53], ["Ge", 1.57, 0.62, -1.53], ["O", -1.78, -0.99, 1.54], ["O", -1.78, -0.99, -1.54], ["O", 0.24, 2.09, 1.47], ["O", 0.24, 2.09, -1.47], ["O", 2.43, 1.38, 0.0], ["O", 0.13, -2.55, 1.46], ["O", 0.13, -2.55, -1.47], ["Ge", -0.65, 2.9, 0.0], ["O", 0.59, -0.28, 2.93], ["O", 0.59, -0.28, -2.94], ["O", 2.77, -0.84, 1.42], ["O", 2.77, -0.84, -1.43]], "0": [["Ge", -1.87, -1.12, 0.0], ["Ge", 0.72, 1.39, -1.54], ["Ge", 0.72, 1.39, 1.54], ["O", 2.15, -0.06, 1.46], ["O", 2.15, -0.06, -1.47], ["O", -0.81, -1.98, 1.51], ["O", -0.81, -1.98, -1.51], ["O", 1.54, 2.22, 0.0], ["O", 1.47, -2.27, 0.0], ["O", -2.49, -0.16, 1.48], ["O", -2.49, -0.16, -1.49], ["O", -0.19, 0.37, -2.94], ["O", -0.19, 0.37, 2.94], ["O", -0.7, 2.62, 1.45], ["O", -0.7, 2.61, -1.45], ["Ge", 2.93, -0.96, 0.0]], "-1": [["Ge", -2.02, -0.82, 0.0], ["Ge", 0.52, 1.54, -1.49], ["Ge", 0.52, 1.54, 1.5], ["O", 2.07, 0.15, -1.49], ["O", 2.07, 0.16, 1.49], ["O", -0.96, -1.82, -1.54], ["O", -0.96, -1.82, 1.54], ["O", 1.46, -2.25, 0.0], ["O", 1.39, 2.42, 0.0], ["Ge", 2.75, -0.77, 0.0], ["O", -0.35, 0.55, -2.95], ["O", -0.35, 0.55, 2.95], ["O", -2.66, 0.03, -1.52], ["O", -2.66, 0.04, 1.52], ["O", -0.87, 2.81, 1.45], ["O", -0.87, 2.81, -1.45]]}}}, "notes": {"on all the methods": ["Charges from +7 to −1 were calculated, in a supercell of 96 atoms whose images lie 10.5 Å apart. There, at one mean-value k-point, away from Γ, VASP relaxed 121 defect structures with PBEsol, and then, with r²SCAN, the best at each charge that the defect held. A relaxation stops, often at its first step in the second functional, once it is predicted to gain under 4 meV more in the first or 8 meV in the second (16 after its first step), and that gain is counted. One that runs out of steps may have up to 50 meV left. The size correction (after Kumagai and Oba) uses a static permittivity of 10.5 to 14.3 by axis. Of the structures in PBEsol, 56 began from random distortions, at charges of +5, +3, +2, +1, 0 and −1. Where PBEsol left other forms near the best there, the lowest few were relaxed in r²SCAN too. Last, 15 in PBEsol began from the best structure of a nearby charge, which led to a lower state at a charge of +4. That stage, with its finds carried to nearby charges, lowered the first supercell's own state by 0.18 eV at +4.", "Only the nearest neighbours are listed, so longer bonds may be left out.", "Every value leaves out spin–orbit coupling, which in r²SCAN hardly changes the host's gap.", "The host was relaxed with its symmetry kept. On a coarser k-mesh that both codes took, VASP's gap with the supercell's PAW files differs from our DFT code's in HSE06 by −0.042 eV (−1.1%), and in DD-RSH-CAM by −0.134 eV (−2.6%). The conduction-band bottom is set by our DFT code's gap, so depths below it from VASP's cells would change by as much against VASP's own.", "DD-RSH-CAM's share of exact exchange comes from the electronic permittivity in r²SCAN, and wasn't made self-consistent. Fitted to the screening in the random-phase approximation on r²SCAN's bands, its inverse range is 1.53 Å⁻¹.", "The search can still miss a lower structure. In 91 settled defects of a random sample, twelve further random starting structures at each charge that they held lowered the least energy at some Fermi level by over 0.1 eV in 11, in r²SCAN's first supercell. The median of those falls was 0.4 eV (17% of the gap), and the largest 1.9 eV. Counting unstable charges too, 27 of 424 states fell by over 0.1 eV. This record's values include no such further random structures.", "At a charge of +4, the search's last stage replaced its earlier state, for a gain of under 0.5 eV. That earlier state could still be the lower in a larger supercell or a hybrid.", "To scale any error here, 0.1 eV is 2.7% of this crystal's gap in HSE06. The tests and other runs of ours that the methods' notes cite mostly used earlier builds of the programs."], "on r²SCAN": ["Aligned by the mean electrostatic potential, HSE06's valence-band top lies 0.94 eV below r²SCAN's, and its conduction-band bottom 0.34 eV above r²SCAN's, whose gap is 2.48 eV with the supercell's settings. Unless it is said below, a deep level stays put while those edges move, so its depth changes by that edge's shift.", "With r²SCAN, VASP also relaxed the states that are stable or nearly so in a larger supercell, of 234 atoms whose images lie 13.5 Å apart, and corrected them likewise. That changed their energies by +0.14 eV at +5, +0.06 eV at +4, +0.03 eV at +3, +0.03 eV at +2, −0.05 eV at +1, −0.19 eV at 0 and −0.31 eV at −1. The results include those changes, while the structures and the relaxation that follows a capture are the first cell's. Any other charge takes the change of the nearest one that was repeated. Counting from the valence-band top, the first cell alone gave (+5/+3) at 1.89 eV; (+3/+1) at 2.56 eV; (+1/0) at 2.74 eV; (0/−1) at 3.71 eV. A still larger cell might move (+1/0) and (0/−1) by up to as much again, either way.", "The level (+5/+3) takes more than one electron at once (negative U), and there the charge +4 lies 0.49 eV higher. The level (+3/+1) takes more than one electron at once (negative U), and there the charge +2 lies 0.15 eV higher.", "At a charge of −1, it has 3 Ge at 2.18 to 2.21 Å and 4 O at 2.56 Å, where O had 3 Ge at 1.88 to 1.91 Å and 4 O at 2.68 Å, and lies 0.7 Å off the site. At a charge of 0, with one unpaired electron and 63% of the atoms' spin on one As, it has 3 Ge at 2.19 Å and 4 O at 2.61 Å, where O had 3 Ge at 1.88 to 1.91 Å and 4 O at 2.68 Å, and lies 0.4 Å off the site. At a charge of +1, it has 1 O at 1.99 Å and 3 Ge at 2.18 to 2.28 Å, where O had 3 Ge at 1.88 to 1.91 Å, and lies 0.7 Å off the site.", "At a charge of −1 the defect can capture a hole from the valence-band top, which frees 3.58 eV. The atoms then move, by 2.8 amu^½ Å in mass-weighted distance, and give 0.95 eV to phonons, so the emission peaks at 2.63 eV. Of that relaxation, 0.34 eV is the correction for the cell's size, mostly for the ions' polarisation beyond it. The motion and its forces are only those within the cell. By the forces that set off that motion, the phonons' mean energy is 61 meV, and so the Huang–Rhys factor is 16. That makes the band 0.57 eV wide at half its height in the cold, and 0.62 eV at 300 K. The two states' parabolas cross 1.8 eV up, which is the classical barrier to capture without light. Any error in HSE06's gap passes into these energies. Stiff modes rule the phonons' mean energy, so the Huang–Rhys factor is a lower bound. In our tests of an earlier version of this method in GaN, emission peaks were 0.15 to 0.9 eV too low, or 4 to 26% of its gap.", "At a charge of +5 the correction for the cell's size is 3.8 eV. It takes the charge as a point, and hasn't been tested here at so high a charge, so what rests on that state is less sure than usual.", "With the Fermi level at the valence-band top, the formation energy is −3.25 eV at a charge of +7 and −2.26 eV at +6. By these runs those charges are never stable, and in a larger cell the defect may not keep them.", "O₂ is taken as no richer than at 1000 K and 1 bar, and all else is at 0 K. With the Fermi level less than 0.98 eV above the valence-band top its energy is below zero, so it would form until it had pushed the Fermi level back.", "The size correction reaches 3.8 eV in the first supercell, so the energy at a charge of +5, +4 and +3 is less sure. The level (0/−1) lies inside r²SCAN's own conduction band, and would leave the gap if it moved with that edge to HSE06's. HSE06 often makes so wide a gap too narrow, by a few tenths of an eV or, in the widest, by over 2 eV, so levels may lie further from one edge or both than is given, and one just inside the true gap may be missed. The edges' error also passes into the formation energies of charged states, and of those with a shallow or localised carrier.", "The chemical potentials rest on energies at 0 K in r²SCAN, by our DFT code, of the elements, the host and any competing phases, each relaxed within its symmetry and searched for lower magnetic states in small cells. Those phases were picked from lists of known and predicted crystals by earlier calculations and learned potentials' estimates, so one may have been missed. Unmeasured cells that seem to be only the host with a little of the guest weren't counted.", "The formation energy depends only on the difference between the two chemical potentials, and other pairs may give the same.", "Between the charges 0 and −1 this As's Bader charge changes by only 0.07 e, so the carriers that make that difference probably lie mostly on the host's atoms.", "No stable state was found at +7, but the search can miss the new bonds by which this As would give up its last two electrons. So a level may be missing, and the formation energy too high."], "on HSE06": ["Our DFT code then relaxed the perfect cell and nine of the defect's structures in HSE06, on the same lattice. The perfect cell's atoms moved by up to 0.01 Å, which gained 0.04 eV, and the defect's structures were given the same moves beforehand. The valence-band top and the gap of 3.78 eV are HSE06's by our DFT code for the crystal's own cell, whose atoms were relaxed likewise, but on a k-mesh and with its symmetry kept. That widened the gap by 0.02 eV.", "At each structure's end our DFT code searched for a lower electronic state, with the net spin free. The atoms were held in that search, so it can miss a state that is lower only once they have moved. For the states that count it found none more than 0.03 eV lower.", "With r²SCAN, VASP also relaxed the states that are stable or nearly so in a larger supercell, of 234 atoms whose images lie 13.5 Å apart, and corrected them likewise. That changed their energies by +0.14 eV at +5, +0.06 eV at +4, +0.03 eV at +3, +0.03 eV at +2, −0.05 eV at +1, −0.19 eV at 0 and −0.31 eV at −1. HSE06 wasn't run in that cell, and its energies at those charges are given the same changes. A still larger cell might move a level by up to as much again, either way. Any other charge takes the change of the nearest one that was repeated.", "As the Fermi level rises through the gap, the defect's charge goes from +5 to +3, then +1, then 0, then −1. (+5/+3) lies 1.92 eV above the valence-band top and 1.85 eV below the conduction-band bottom. It takes more than one electron at once (negative U), and there the charge +4 lies 0.44 eV higher. (+3/+1) lies 2.59 eV above the valence-band top and 1.19 eV below the conduction-band bottom. It takes more than one electron at once (negative U), and there the charge +2 lies 0.29 eV higher. (+1/0) lies 2.68 eV above the valence-band top and 1.10 eV below the conduction-band bottom. (0/−1) lies 3.48 eV above the valence-band top and 0.30 eV below the conduction-band bottom.", "Counting from the valence-band top, the study from r²SCAN's energies, in HSE06's gap of 3.76 eV on r²SCAN's structure, has (+5/+3) at 1.83 eV; (+3/+1) at 2.52 eV; (+1/0) at 2.60 eV; (0/−1) at 3.58 eV.", "At a charge of −1, it has 3 Ge at 2.18 to 2.22 Å and 4 O at 2.56 Å, where O had 3 Ge at 1.87 to 1.92 Å and 4 O at 2.68 Å, and lies 0.6 Å off the site. At a charge of 0, with one unpaired electron and 59% of the atoms' spin on one As, it has 3 Ge at 2.19 Å and 4 O at 2.61 Å, where O had 3 Ge at 1.87 to 1.92 Å and 4 O at 2.68 Å, and lies 0.4 Å off the site. At a charge of +1, it has 1 O at 1.92 Å and 3 Ge at 2.20 to 2.29 Å, where O had 3 Ge at 1.87 to 1.92 Å, and lies 0.7 Å off the site.", "The defect's own relaxation in HSE06 gained 0.18 eV at +7, 0.16 eV at +6, 0.14 eV at +5, 0.06 eV at +4, 0.05 eV at +3, 0.05 eV at +2, 0.10 eV at +1, 0.04 eV at 0 and 0.05 eV at −1.", "At a charge of −1 the defect can capture a hole from the valence-band top, which frees 3.48 eV. The atoms then move, by 3.0 amu^½ Å in mass-weighted distance, and give 0.99 eV to phonons, so the emission peaks at 2.49 eV. Of that relaxation, 0.35 eV is the correction for the cell's size, mostly for the ions' polarisation beyond it. The motion and its forces are only those within the cell. By the forces that set off that motion, the phonons' mean energy is 62 meV, and so the Huang–Rhys factor is 16. That makes the band 0.58 eV wide at half its height in the cold, and 0.64 eV at 300 K. The two states' parabolas cross 1.6 eV up, which is the classical barrier to capture without light. Any error in HSE06's gap passes into these energies. Stiff modes rule the phonons' mean energy, so the Huang–Rhys factor is a lower bound. This hybrid's light, as it's calculated here, wasn't checked against measurement.", "At a charge of +5 the correction for the cell's size is 2.9 eV. It takes the charge as a point, and hasn't been tested here at so high a charge, so what rests on that state is less sure than usual.", "HSE06 often makes so wide a gap too narrow, by a few tenths of an eV or, in the widest, by over 2 eV, so levels may lie further from one edge or both than is given, and one just inside the true gap may be missed.", "No stable state was found at +7, but the search can miss the new bonds by which this As would give up its last two electrons. So a level may be missing, and the formation energy too high."], "on DD-RSH-CAM": ["Our DFT code then relaxed the perfect cell and nine of the defect's structures in DD-RSH-CAM, on the same lattice. The perfect cell's atoms moved by up to 0.01 Å, which gained 0.12 eV, and the defect's structures were given the same moves beforehand. The valence-band top and the gap of 5.19 eV are DD-RSH-CAM's by our DFT code for the crystal's own cell, whose atoms were relaxed likewise, but on a k-mesh and with its symmetry kept. That widened the gap by 0.04 eV. DD-RSH-CAM's share of exact exchange falls from 100% at short range to 25% at long range, which is the inverse of the crystal's electronic permittivity, and is half way between at 0.3 Å.", "At each structure's end our DFT code searched for a lower electronic state, with the net spin free. The atoms were held in that search, so it can miss a state that is lower only once they have moved. For the states that count it found none more than 0.03 eV lower.", "With r²SCAN, VASP also relaxed the states that are stable or nearly so in a larger supercell, of 234 atoms whose images lie 13.5 Å apart, and corrected them likewise. That changed their energies by +0.14 eV at +5, +0.06 eV at +4, +0.03 eV at +3, +0.03 eV at +2, −0.05 eV at +1, −0.19 eV at 0 and −0.31 eV at −1. DD-RSH-CAM wasn't run in that cell, and its energies at those charges are given the same changes. A still larger cell might move a level by up to as much again, either way. Any other charge takes the change of the nearest one that was repeated.", "As the Fermi level rises through the gap, the defect's charge goes from +7 to +5, then +3, then 0, then −1. (+7/+5) lies 0.64 eV above the valence-band top and 4.56 eV below the conduction-band bottom. It takes more than one electron at once (negative U), and there the charge +6 lies 1.96 eV higher. (+5/+3) lies 2.96 eV above the valence-band top and 2.24 eV below the conduction-band bottom. It takes more than one electron at once (negative U), and there the charge +4 lies 0.52 eV higher. (+3/0) lies 3.68 eV above the valence-band top and 1.52 eV below the conduction-band bottom. It takes more than one electron at once (negative U), and there the charge +2 lies 0.36 eV higher and +1 lies 0.02 eV higher. (0/−1) lies 4.54 eV above the valence-band top and 0.65 eV below the conduction-band bottom.", "Counting from the valence-band top, the study from r²SCAN's energies, in HSE06's gap of 3.8 eV, has (+5/+3) at 1.83 eV; (+3/+1) at 2.52 eV; (+1/0) at 2.60 eV; (0/−1) at 3.58 eV. That puts (+5/+3) 1.92 eV, (+3/+1) 1.23 eV, (+1/0) 1.16 eV and (0/−1) 0.18 eV below HSE06's conduction-band bottom.", "At a charge of −1, it has 3 Ge at 2.19 to 2.22 Å and 4 O at 2.56 Å, where O had 3 Ge at 1.87 to 1.92 Å and 4 O at 2.68 Å, and lies 0.6 Å off the site. At a charge of 0, with one unpaired electron and 62% of the atoms' spin on one As, it has 3 Ge at 2.20 Å and 4 O at 2.63 Å, where O had 3 Ge at 1.87 to 1.92 Å and 4 O at 2.68 Å, and lies 0.4 Å off the site. At a charge of +3, it has 2 O at 1.80 Å, where O had 3 Ge at 1.87 to 1.92 Å (of which 3 Ge are now 2.27 to 2.89 Å away), and lies 1.2 Å off the site, and one Ge atom has moved 1.2 Å away from the defect's site.", "At a charge of +1 it can rearrange, but the best such structure that was found misses being stable by 0.02 eV where it comes nearest: it has 1 O at 1.89 Å and 1 Ge at 2.20 Å, where O had 3 Ge at 1.87 to 1.92 Å (of which 2 Ge are now 2.31 Å away), and lies 0.7 Å off the site.", "The defect's own relaxation in DD-RSH-CAM gained 0.44 eV at +7, 0.41 eV at +6, 0.32 eV at +5, 0.17 eV at +4, 0.14 eV at +3, 0.12 eV at +2, 0.23 eV at +1, 0.08 eV at 0 and 0.13 eV at −1.", "At a charge of −1 the defect can capture a hole from the valence-band top, which frees 4.54 eV. The atoms then move, by 3.2 amu^½ Å in mass-weighted distance, and give 1.04 eV to phonons, so the emission peaks at 3.50 eV. Of that relaxation, 0.36 eV is the correction for the cell's size, mostly for the ions' polarisation beyond it. The motion and its forces are only those within the cell. By the forces that set off that motion, the phonons' mean energy is 65 meV, and so the Huang–Rhys factor is 16. That makes the band 0.61 eV wide at half its height in the cold, and 0.66 eV at 300 K. The two states' parabolas cross 2.9 eV up, which is the classical barrier to capture without light. Any error in DD-RSH-CAM's gap passes into these energies. Stiff modes rule the phonons' mean energy, so the Huang–Rhys factor is a lower bound. This hybrid's light, as it's calculated here, wasn't checked against measurement.", "At a charge of +7 the correction for the cell's size is 5.8 eV. It takes the charge as a point, and hasn't been tested here at so high a charge, so what rests on that state is less sure than usual.", "In our tests on oxides of Zn, Cd or main-group metals, DD-RSH-CAM's gap was usually wider than the measured one, in nine of them by 0.7 eV on average. So this gap may be too wide, and levels may lie nearer one edge or both than is given."]}, "run_times": ["HSE06 single point, with a search for lower states, in our DFT code, 2 runs (96 atoms): 311 to 1,439 s each on 8 vCPUs (AMD EPYC, Intel Xeon).", "HSE06 relaxation, with a search for lower states, in our DFT code, 10 runs (96 atoms): 208 to 5,182 s each on 8 vCPUs (AMD EPYC, Intel Xeon).", "HSE06 band edges of the host in our DFT code (6 atoms): 5 s on 16 vCPUs (AMD EPYC).", "HSE06 relaxation of the host's own cell in our DFT code (6 atoms): 18 s on 8 vCPUs (AMD EPYC).", "HSE06 band edges of the host in our DFT code (6 atoms): 11 s on 8 vCPUs (AMD EPYC).", "DD-RSH-CAM single point, with a search for lower states, in our DFT code, 2 runs (96 atoms): 430 to 871 s each on 8 vCPUs (AMD EPYC).", "DD-RSH-CAM relaxation, with a search for lower states, in our DFT code, 10 runs (96 atoms): 293 to 7,426 s each on 8 vCPUs (AMD EPYC, Intel Xeon).", "DD-RSH-CAM band edges of the host in our DFT code (6 atoms): 8 s on 16 vCPUs (AMD EPYC).", "DD-RSH-CAM relaxation of the host's own cell in our DFT code (6 atoms): 23 s on 8 vCPUs (AMD EPYC).", "DD-RSH-CAM band edges of the host in our DFT code (6 atoms): 26 s on 8 vCPUs (AMD EPYC).", "HSE06 single point of a reference in our DFT code, 2 runs (2 atoms): 10 to 57 s each on 8 vCPUs (AMD EPYC).", "r²SCAN single point, with a search for lower states, in our DFT code, 6 runs (96 atoms): 44 to 245 s each on 8 vCPUs (AMD EPYC, Intel Xeon).", "r²SCAN single point of a reference in our DFT code, 2 runs (2 atoms): 6 to 9 s each on 8 vCPUs (AMD EPYC).", "G₀W₀ of the host in our DFT code (6 atoms): 15 s on 16 vCPUs (Intel Xeon).", "G₀W₀ of a doped supercell in our DFT code, 4 runs (96 atoms): 66 to 241 s each on 16 vCPUs (Intel Xeon)."]}